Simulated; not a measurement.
{"formula": "MnIn4SnS8", "space_group": "R3m", "property": "Mössbauer parameters", "of": {"nucleus": "119Sn"}, "method": {"name": "r²SCAN", "program": "dft", "known_error": "In our tests its isomer shifts missed 27 measured ones by 0.12 mm/s on average, and its splittings were typically a quarter off, and too large for tin(II)."}, "notes": ["The parameters are for atoms at rest. Velocities are for the γ ray of 23.87 keV. The splitting has the sign of eQVzz, for the excited level's tabulated quadrupole moment Q of −132 mb (Stone, IAEA, INDC(NDS)-0833, 2021).", "The hyperfine field rests on the calculated magnetic order, leaves out its orbital and dipolar parts, and isn't given as a value. At Sb in Pd₂MnSb it was 15% too large (Phys. Rev. C 13, OSTI 7362589).", "The isomer shift is against CaSnO₃ or SnO₂, from the density at the nucleus by a straight line that is fitted to the measured shifts of 27 sites. How well it ranks similar crystals hasn't been tested.", "Spin–orbit coupling is left out, which can move the gradients at and beside In and Sn. In our tests it moved some heavy elements' by next to nothing, and Bi's in Bi₂Se₃ by over half.", "The gradients are those of the magnetic state, whose order, uneven filling of the orbitals or slight distortion can give a site a gradient or an asymmetry that the structure's symmetry forbids.", "The remaining notes are on the crystal's structure and ground state.", "Without a U, r²SCAN can turn an insulating sulfide or selenide with moments into a metal, as r²SCAN did GaV₄S₈ in our tests, though most such metals had no gap in HSE06 either.", "r²SCAN can give a metal moments that are too large, or that the real one lacks, and can choose the wrong order."], "caution": "The crystal's structure or ground state is in some doubt; see the notes after the results.", "structure": {"cell": {"a": 7.693, "c": 18.889}, "sites": [["Mn", "3a", 0, 0, 0], ["In", "3a", 0, 0, 0.3669], ["In", "9b", 0.1572, 0.8428, 0.8292], ["Sn", "3a", 0, 0, 0.5362], ["S", "3a", 0, 0, 0.2329], ["S", "3a", 0, 0, 0.7519], ["S", "9b", 0.1537, 0.8463, 0.0807], ["S", "9b", 0.1816, 0.8184, 0.5836]], "relaxed_in": "r²SCAN", "starting_structure": "a calculated one from the Alexandria database"}, "values": {"sites": {"Sn": {"isomer_shift_mm_per_s": 3.36, "quadrupole_splitting_mm_per_s": 0.11, "Vzz_1e21_V_per_m2": -1.31, "asymmetry": 0, "Vzz_axis": "along c", "contact_hyperfine_field_T": null}}}, "ground_state": {"method": "r²SCAN", "program": "dft", "energy_above_hull_meV_per_atom": 64, "magnetic_order": "ferromagnetic"}, "notes_on_the_results": {"notes": ["At Sn, a coarser mesh of k-points changes the quadrupole splitting by 0.01 mm/s.", "At Sn the calculation gives a contact hyperfine field of −16.8 T, counted as positive along the crystal's net spin moment.", "By Löwdin's projections, Sn's valence shell holds 1.72 s and 1.71 p electrons, of which the p orbital along the axis of Vzz holds 0.61 electrons, and the two across it 0.55 each on average. These counts move charge from anions to cations, so they compare only between sites with like neighbours, and to about 0.03 electron. In our tests an imbalance of under 0.2 electron followed the gradient poorly. In a few test crystals an s electron was worth about +3.6 mm/s of shift, and a p electron −0.4.", "The remaining notes are on the crystal's structure and ground state.", "The crystal's relaxation moved far from the starting structure."]}, "run_times": {"this_property": ["r²SCAN single point with electric field gradients, 2 runs (14 atoms, spin-polarised): 37 s (7×7×7 k-mesh) and 69 s (9×9×9 k-mesh) on 16 vCPUs (AMD EPYC).", "r²SCAN single point (14 atoms, 7×7×7 k-mesh, spin-polarised): 51 s on 16 vCPUs (AMD EPYC).", "Together these used 42 vCPU-minutes."]}}